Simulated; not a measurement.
{"formula": "La2GeSi3", "space_group": "Fmmm", "property": "relaxed structure and formation energy", "method": {"name": "r²SCAN", "program": "dft", "known_error": "On alloys and other crystals with few anions or none in our tests, it missed measured formation enthalpies by 0.05 eV per atom and volumes by 1.5% on average. Its competing phases and elements may have used any of our builds. Put on one zero, their energies agreed within 0.13 meV per atom in nine of ten, but about one magnetic run in fifty ended in another state."}, "notes": ["A learned potential took the relaxation's first steps, and DFT finished it. No distortion of lower symmetry was looked for, except any that an order of spins or orbitals brings, so the crystal may be unstable against one.", "The hull is built from a list of measured and predicted phases of these elements, in the same method. Most of those were relaxed by a learned potential and then loosely by DFT, which in a few left the potential's cell as it was.", "The states at the Fermi level are averaged over about 0.1 eV.", "A label such as La1 counts that element's sites, in the structure's order.", "The formation energy is relative to double hcp La, diamond Ge and diamond Si."], "structure": {"cell": {"a": 8.495, "b": 8.783, "c": 14.355}, "sites": [["La", "8f", 0.25, 0.25, 0.25], ["La", "8h", 0, 0.2482, 0], ["Ge", "8i", 0, 0, 0.3345], ["Si", "8i", 0, 0, 0.1625], ["Si", "16n", 0.2436, 0, 0.082]], "relaxed_in": "r²SCAN", "before_relaxation": {"source": "a calculated one from the Alexandria database", "space_group": "Fmmm", "cell": {"a": 8.599, "b": 8.694, "c": 14.373}, "sites": [["La", "8f", 0.25, 0.25, 0.25], ["La", "8h", 0, 0.2478, 0], ["Ge", "8i", 0, 0, 0.3356], ["Si", "8i", 0, 0, 0.1617], ["Si", "16n", 0.2427, 0, 0.0825]]}}, "values": {"formation_energy_eV_per_atom": -0.67, "energy_above_hull_meV_per_atom": 51, "cohesive_energy_eV_per_atom": 4.96, "band_gap_eV": 0.0, "states_at_fermi_level_per_eV_per_atom": 0.66, "unenhanced_sommerfeld_coefficient_mJ_per_K2_per_mol_of_atoms": 1.55, "density_g_per_cm3": 5.39, "volume_Å3_per_atom": 22.31, "magnetic_order": "none", "dimensions_of_bonding": 3, "is_polar": false, "nearest_neighbours_Å": {"Si–Si": 2.36, "Ge–Si": 2.47, "La–Si": 3.19}, "neighbours": {"La1": "8 Si (4 at 3.26 and 4 at 3.30 Å) and 4 Ge at 3.29 Å", "La2": "10 Si (2 at 3.19, 4 at 3.23 and 4 at 3.32 Å) and 2 Ge at 3.25 Å", "Ge": "3 Si (1 at 2.47 and 2 at 2.49 Å) and 6 La (2 at 3.25 and 4 at 3.29 Å)", "Si1": "2 Si at 2.37 Å, 1 Ge at 2.47 Å and 6 La (2 at 3.19 and 4 at 3.30 Å)", "Si2": "2 Si at 2.36 and 2.37 Å, 1 Ge at 2.49 Å and 6 La (2 at 3.23, 2 at 3.26 and 2 at 3.32 Å)"}, "lowest_mixture_of_other_formulas": [{"formula": "LaSi2", "space_group": "I4_1/amd", "share_of_atoms": 0.7, "formation_energy_eV_per_atom": -0.705, "structure_is_from": "the Materials Project"}, {"formula": "La3Ge5", "space_group": "Fdd2", "share_of_atoms": 0.267, "formation_energy_eV_per_atom": -0.855, "structure_is_from": "the Materials Project"}, {"formula": "Si", "share_of_atoms": 0.033}], "energy_above_that_mixture_meV_per_atom": 51}, "notes_on_the_results": {"notes": ["Another structure of this formula, one from OQMD in space group Imm2, lies 36 meV per atom below the crystal. That structure has a formation energy of −0.706 eV per atom and 22.5 Å³ per atom, and is listed with 6 atoms in its primitive cell. On its own mesh of k-points, that structure's gap is zero in r²SCAN.", "No lower state came from starting with parallel or opposed spins."]}, "run_times": {"relaxation_and_ground_state": ["The learned potential PET-MAD, first guess at the structure, which DFT may not use (12 atoms): 15 s on 4 vCPUs (Intel Xeon).", "r²SCAN single point, 7 runs (12 atoms): from 6 s (147 k-points, light settings) to 34 s (147 k-points, spin-polarised, light settings) on 4 vCPUs, summing to 2.3 min.", "r²SCAN single point, 5 runs: from 12 s (12 atoms, 360 k-points) to 30 s (24 atoms, 72 k-points, spin-polarised, light settings) on 16 vCPUs (Intel Xeon), summing to 90 s.", "r²SCAN relaxation (12 atoms, 147 k-points, 6 steps): 6 s on 16 vCPUs (AMD EPYC).", "r²SCAN single point with band energies (12 atoms, 192 k-points, bands at 160 k-points): 9 s on 16 vCPUs (AMD EPYC).", "Together these used 38 vCPU-minutes."]}}